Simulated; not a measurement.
{"formula": "La2Te5", "space_group": "Cmcm", "property": "optical response and colour of a metal", "method": {"name": "r²SCAN+rVV10", "program": "dft", "known_error": "In our tests on 21 metals, its reflectance near 633 nm missed the measured one by 4 percentage points in the median, but by 19 to 28 in copper, TiN and AuAl₂, and in an earlier test by 38 in VN."}, "notes": ["The spectrum is that of independent particles, without local fields or spin–orbit coupling. The free electrons' damping isn't calculated, but taken as 0.1 eV. The transitions between bands are smeared by 0.1 eV, and their lifetimes, which would smooth peaks and dips, are left out.", "Local fields would change ε most for light polarised perpendicular to its layers. r²SCAN+rVV10 misplaces the f levels of La, so the transitions from or to them are unreliable.", "The lowest plasmon is taken as the first energy at which ε₁ rises through zero with an ε₂ under 2, or under 5 if that zero is sharp. The strongest peak of energy loss can lie far higher. Over 8 eV ε₁ often grazes zero, so the plasmon can be many eV wide, and another zero could have counted. Its energy hasn't been tested against measurement."], "values": {"unscreened_plasma_energy_of_free_electrons_eV": 5.38, "least_unscreened_plasma_energy_over_polarisations_eV": 0.08, "polarisation_of_plasmon_and_onset": "along c", "lowest_plasmon_eV": 15.52, "interband_onset_eV": null, "reflectance_percent": {"450 nm": 31, "550 nm": 24, "633 nm": 48, "650 nm": 52}, "permittivity_at_633_nm": {"ε1": 1.6, "ε2": 2.8}, "dip_in_reflectance": {"wavelength_nm": 540, "reflectance_percent": 24}, "interband_ε2": {"0.5 eV": 24, "0.75 eV": 9.1, "1 eV": 4.7, "1.25 eV": 3.1, "1.5 eV": 2.4, "2 eV": 2.4, "3 eV": 6.8, "5 eV": 9.8}, "colour_CIELAB": {"L*": 62, "a*": 18, "b*": -1, "C*": 18}, "sunlight_absorbed_by_an_opaque_piece_percent": 47, "daylight_through_a_10_nm_film_percent": 60, "width_of_hyperbolic_range_eV": 1.67, "absorption_of_a_small_sphere_in_water_um2_per_um3": {"400 to 700 nm": 22, "700 to 1350 nm": 4.2}, "mean_interband_ε2_from_800_to_2500_nm": 7.3}, "structure": {"cell": {"a": 4.455, "b": 45.091, "c": 4.476}, "sites": [["La", "4c", 0, 0.0979, 0.25], ["La", "4c", 0, 0.3081, 0.25], ["Te", "4c", 0, 0.1734, 0.25], ["Te", "4c", 0, 0.3809, 0.25], ["Te", "4c", 0, 0.5413, 0.25], ["Te", "4c", 0, 0.7501, 0.25], ["Te", "4c", 0, 0.9588, 0.25]], "relaxed_in": "r²SCAN+rVV10", "starting_structure": "a calculated one from the Materials Project"}, "ground_state": {"method": "r²SCAN+rVV10", "program": "dft", "energy_above_hull_meV_per_atom": 0, "magnetic_order": "none"}, "notes_on_the_results": {"notes": ["A reflectance is a flat surface's at normal incidence, and the colour is that of its mirror reflection in daylight. They and ε are means over polarisations. The film is free-standing, and the sunlight is AM1.5G. The sphere is far smaller than the wavelength, and a value for a range is a mean over photon energy. The dip is the lowest clear local minimum from 390 to 750 nm, and its place is only rough.", "The crystal is so anisotropic that the film is calculated from the whole tensor of ε, and not from its mean. The film's value is the daylight that passes through flat grains which are much wider than the wavelength, averaged over all their orientations, for unpolarised light that falls face on. A single crystal 10 nm thick would pass 56 to 67%, depending on its orientation. A film whose grains are far smaller than its thickness would pass 60%, by Bruggeman's effective medium. We haven't tested either model of the grains against a measured film, and grains of a size between them can give a value outside both.", "The free electrons' plasma energy is 5.38 eV (6.6 along a, 0.1 along b and 6.6 along c). The plasmon is given for light polarised along c, where the crystal conducts best. That polarisation's ε₁ first rises through zero at 2.18 eV, but with an ε₂ of 3.3 that is too damped to count as a plasmon. With such a loss a zero counts only if its width is under a fifth of its energy, and this one's width is 0.44 eV. The lowest zero that is sharp, or has little loss, is the plasmon at 15.52 eV.", "Up to 8 eV, the mean ε₂ of the transitions between bands has local peaks of 24 at 0.5 eV and 10 at 4.3 eV. For light polarised along c, the ε₂ of the transitions between bands is already over 1 at 0.3 eV, the lowest energy that is looked at, so no onset is given. A clear window, in which it stays under 1 just above the plasmon, is looked for only where the plasmon lies under 5 eV.", "At 633 nm, by axis, ε is −3.3 + 3.1i along a, 12 + 2.1i along b and −3.4 + 3.1i along c. Depending on the polarisation, it reflects 56% along a, 30% along b and 57% along c, a contrast of 27 points.", "Between 0.5 and 5 eV, a small sphere of it in water absorbs with its most prominent peak at 1.96 eV, where its cross-section for each volume is 46 μm² per μm³ and ε is −3.4 + 3.1i for the polarisation that absorbs most. The sphere's plasmon needs ε₁ near −3.5 and a small ε₂.", "From 0.3 eV, the lowest energy that is looked at, to 1.97 eV the crystal is hyperbolic: ε₁ is negative for one polarisation and positive for another, and in both larger in size than ε₂. The loss matters least at 1.08 eV, where ε is −34 + 8.9i along a, 10 + 1.1i along b and −34 + 8.7i along c. Its upper end is set by the negative ε₁, and just beyond it ε is −3.1 + 3.1i along c."]}, "run_times": {"this_property": ["r²SCAN+rVV10 single point with independent-particle optics (14 atoms, 160 k-points, 168 empty bands): 57 min on 16 vCPUs (AMD EPYC)."]}}